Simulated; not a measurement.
{"formula": "In2Si2O7", "space_group": "Fd-3m", "property": "surface energy and band edges", "of": {"face": "(1 1 0)", "termination": "half a plane of InSi, with 2 O at 0.36 Å beneath it as cut"}, "method": {"name": "r²SCAN on a slab, with HSE06 for the band edges that are marked so", "program": "dft", "known_error": "In our tests on ten faces, ionisation energies were on average 0.4 eV off in HSE06 and 0.8 in r²SCAN, and up to 1.1 and 1.7 too low (MgO), and seven faces' affinities 0.3 and 0.4 eV off on average, and up to 0.9 and 1.2; the surface energy is untested."}, "notes": ["The band edges are the crystal's own, and leave out the face's states in the gap.", "The cut leaves half of one plane on each side, and a face that ends in a whole plane can have very different values.", "The cut breaks 25.4 In–O (2.04 to 2.37 Å) and 9.5 Si–O (1.80 Å) bonds per nm², for the two new faces together.", "The slab is bare and stoichiometric. A learned potential (PET-OMat) chose its cut and starting positions, from which r²SCAN relaxed it, with its middle held. A reconstruction may have been missed.", "The remaining notes are on the crystal's structure and ground state.", "A real form can lie above another if it is made at high pressure or temperature. DFT can also misrank two forms, as r²SCAN puts rutile above anatase, and hcp Co above bcc.", "The gap in r²SCAN is typically 20 to 30% too narrow, by our tests."], "caution": "Some of these results are doubtful; see the notes after them.", "values": {"surface_energy_J_per_m2": 1.89, "ionisation_energy_eV": 6.38, "electron_affinity_eV": 3.72, "ionisation_energy_hse06_eV": 7.1, "electron_affinity_hse06_eV": 3.39, "gap_at_face_eV": 1.89, "empty_surface_states_below_conduction_bottom_eV": 0.78, "tensile_surface_stress_averaged_over_directions_N_per_m": -2.2, "outer_atoms_move_out_from_slab_middle_A": {"Si": -1.59, "In": 0.26}}, "structure": {"origin_choice": 2, "cell": {"a": 9.432}, "sites": [["In", "16c", 0, 0, 0], ["Si", "16d", 0.5, 0.5, 0.5], ["O", "8a", 0.125, 0.125, 0.125], ["O", "48f", 0.4289, 0.125, 0.125]], "relaxed_in": "r²SCAN", "starting_structure": "a measured one from the Crystallography Open Database", "slab": {"atoms": 132, "thickness_A": 20.0, "surface_cell": {"a": 6.67, "b": 9.43, "gamma": 90.0}}}, "ground_state": {"method": "r²SCAN", "program": "dft", "energy_above_hull_meV_per_atom": 113, "magnetic_order": "none"}, "notes_on_the_results": {"notes": ["Relaxing forms new Si–O bonds of 1.86 Å in place of severed ones.", "It moves Si atoms by up to 2.0 Å, so the values are of a face that has rearranged, and may no longer end as it was cut.", "Another cut of this face, which the learned potential puts about as low or lower, wasn't calculated to the end or failed a check.", "The remaining notes are on the crystal's structure and ground state.", "The crystal lies 113 meV per atom above another structure of this formula, a measured one (COD 8101227) in space group C2/m."]}, "run_times": {"this_property": ["The learned potential PET-OMat, first guess at the structure, which DFT may not use (22 atoms): 13 s on 4 vCPUs (AMD EPYC).", "The learned potential PET-OMat, screening and relaxations of candidate slabs, 6 runs: from 93 s (at most 128 atoms, 1 face) to 4.5 min (at most 128 atoms, 6 faces) on 16 vCPUs (AMD EPYC), summing to 17 min.", "r²SCAN single point, 18 runs: from 9 s (22 atoms, 78 k-points) to 12 min (198 atoms, 36 k-points, cell with vacuum) on 16 vCPUs (AMD EPYC), summing to 50 min.", "r²SCAN single point, 5 runs: from 8 s (22 atoms, 81 k-points) to 50 s (66 atoms, 9 k-points, cell with vacuum) on 4 vCPUs (AMD EPYC), summing to 1.8 min.", "r²SCAN relaxation in a fixed cell, 2 runs (6 k-points, cell with vacuum): 47 s (88 atoms, 7 steps) and 2.0 min (132 atoms, 9 steps) on 16 vCPUs (AMD EPYC).", "r²SCAN single point with band energies (132 atoms, 9 k-points, bands at 14 k-points, cell with vacuum): 2.0 min on 16 vCPUs (AMD EPYC).", "r²SCAN single point with band energies, 2 runs (22 atoms, bands at 1 k-point): 5 s (3×3×3 k-mesh) and 7 s (4×4×4 k-mesh) on 4 vCPUs (AMD EPYC).", "HSE06 single point with band energies (22 atoms, 4×4×4 k-mesh, bands at 1 k-point): 25 s on 16 vCPUs (AMD EPYC).", "HSE06 single point (88 atoms, 4 k-points, cell with vacuum): 22 min on 16 vCPUs (AMD EPYC).", "Together these used 25 vCPU-hours.", "These runs were for 6 cuts of its faces together."]}}